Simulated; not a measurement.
{"formula": "SrCa(OH)2Br2", "space_group": "P3m1", "property": "spin–orbit splittings at the band edges", "method": {"name": "r²SCAN with spin–orbit coupling", "program": "dft", "known_error": "In our tests on 11 semiconductors with no atom heavier than tellurium, r²SCAN's split-off energies were typically 5% under the measured ones (in Carrier and Wei, arXiv:cond-mat/0403409), while its gaps are usually too narrow, and its spin splittings have had only one test against measurement (Sakano et al., arXiv:1205.3005)."}, "notes": ["The bands, and so the gap, were made self-consistent with spin–orbit coupling, with no atom moved.", "The remaining notes are on the crystal's structure and ground state.", "The gap in r²SCAN is typically 20 to 30% too narrow, by our tests."], "structure": {"cell": {"a": 4.064, "c": 10.469}, "sites": [["Sr", "1a", 0, 0, 0], ["Ca", "1b", "1/3", "2/3", 0.5002], ["O", "1c", "2/3", "1/3", 0.4462], ["O", "1c", "2/3", "1/3", 0.9338], ["H", "1c", "2/3", "1/3", 0.3538], ["H", "1c", "2/3", "1/3", 0.8414], ["Br", "1a", 0, 0, 0.6853], ["Br", "1b", "1/3", "2/3", 0.2005]], "relaxed_in": "r²SCAN", "starting_structure": "a calculated one from the Open Quantum Materials Database"}, "values": {"r²SCAN_gap_without_the_coupling_eV": 5.12, "r²SCAN_gap_with_the_coupling_eV": 4.97, "valence_top_at": "Γ", "conduction_bottom_at": "Γ", "valence_spin_splitting_meV": 0, "valence_spin_splitting_coefficient_α_eV_Å": "under 0.05", "conduction_spin_splitting_meV": 0, "conduction_spin_splitting_coefficient_α_eV_Å": "under 0.05"}, "ground_state": {"method": "r²SCAN", "program": "dft", "energy_above_hull_meV_per_atom": 12, "magnetic_order": "none"}, "notes_on_the_results": {"notes": ["Without the coupling, neither edge is a threefold level that lies clear of the other bands, so no split-off energy is given.", "Spins at the valence edge: the band's two branches lie within 1 meV of each other. Near Γ they have no splitting that is linear in k, or one with a coefficient under 0.05 eV Å.", "Spins at the conduction edge: the band's two branches lie within 1 meV of each other. Near Γ they have no splitting that is linear in k, or one with a coefficient under 0.05 eV Å."]}, "run_times": {"this_property": ["r²SCAN+SOC single point with band energies (8 atoms, 72 k-points, with a search for the band edges over many further k-points): 8 s on 16 vCPUs (Intel Xeon)."]}}